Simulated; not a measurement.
{"material": "amorphous La₄₉Zr₂₅Al₁₅Hf₁₁ oxynitride with 6% N", "family": "amorphous high-κ oxides", "design": {"base": "La", "second": "Hf", "second_percent": 11, "third": "Al", "third_percent": 15, "fourth": "Zr", "fourth_percent": 25, "nitrogen": 6}, "nominal_atomic_percent": {"Al": 5.7, "Hf": 4.18, "La": 18.62, "N": 3.72, "O": 58.27, "Zr": 9.5}, "method": "One cell of this glass, which learned potentials quenched from the melt and DFT then relaxed. One cell's values scatter about the glass's. Springs kept the hot anions from pairing. So fast a quench leaves more disorder than a real glass has, and the composition may really crystallise or unmix. VASP then calculated the cells in r²SCAN+rVV10 at one k-point, without spin. A cell counts as relaxed if no force is over 0.15 eV/Å. A learned potential proposes how the ions follow a strain or a field, and directions in which it slides are pinned. That can leave one cell's modulus a fifth too high. The moduli are Voigt's averages, an upper bound. Neighbours are counted within 1.32 times the cation's usual distance to its three nearest anions, and their means are over the cations. The mean bond length averages each kind of bond's median. The formation energy is from the elements' crystals and molecules, whose runs had their own cutoff and k-meshes, with no correction. The electrons' responses are plain r²SCAN's. The spectrum is of independent electrons on a finer mesh, with the empty bands raised by HSE06's shift. Tauc's line is fitted where α is 30,000 to 200,000 per cm, and no gap is given where it ends well below the cells' lowest transitions. The index is at 633 nm, from ε∞ in a finite field, with that spectrum's dispersion.", "check_against_measurements": {"summary": "Against measurements on dense films and bulk glasses of oxides and oxynitrides, this method's mean error, and its root-mean-square error in a change, were: density 1% low and 5% (45 cases); Young's modulus 18% low and 21% (29 cases); index 1% high and 3% (34 cases); dielectric constant κ 3% low and 37% (76 cases); Tauc gap 13% low and 23% (31 cases, and 1 with no value). Over amorphous materials of all sorts, they were 1% high and 2% for 50 bond lengths, and 1% high and 13% for 53 coordination numbers. No formation energy or thermal conductivity was compared.", "properties": {"density": {"bar": "met", "least_change_taken_as_resolved": "12%"}, "Young's modulus": {"bar": "missed, with an error in a change of 21% (23% among films), against a bar of 11% and 64% for predicting no change", "least_change_taken_as_resolved": "26%"}, "refractive index": {"bar": "missed, with an error in a change of 4.1% among films, against a bar of 3.5% and 19% for predicting no change", "least_change_taken_as_resolved": "7%"}, "dielectric constant κ": {"bar": "missed, with an error in a change of 37% (45% among films), against a bar of 15% and 90% for predicting no change", "least_change_taken_as_resolved": "57%"}, "Tauc gap": {"bar": "missed, with an error in a change of 23%, against a bar of 9% and 39% for predicting no change", "least_change_taken_as_resolved": "26%"}, "mean bond length": {"bar": "missed, with an error in a change of 2.7% among films, against a bar of 2% and 22% for predicting no change", "least_change_taken_as_resolved": "4%"}, "mean coordination number": {"bar": "missed, with an error in a change of 13% (15% among films), against a bar of 10% and 69% for predicting no change", "least_change_taken_as_resolved": "17%"}}}, "known_limit": "In the comparison with measurements, five of nine films with much La or Zr had a calculated κ of 1.6 to 1.8 times the measured one, though two of LaLuO₃ had a third too little. So a rise in κ that comes from adding either may not be real.", "atoms_in_the_cell": {"Al": 6, "Hf": 4, "La": 19, "N": 3, "O": 59, "Zr": 9}, "density_g_per_cm3": 5.949, "youngs_modulus_gpa": 95.61, "mean_coordination": 6.132, "mean_bond_length_angstrom": 2.295, "formation_energy_ev_per_atom": -3.512, "bulk_modulus_gpa": 94.17, "shear_modulus_gpa": 35.923, "failures": [], "structure_from_the_learned_potential": {"cubic_cell_side_angstrom": 11.419, "positions_angstrom": {"Al": [[8.148, 10.316, 2.653], [2.723, 10.508, 8.836], [2.221, 7.28, 4.525], [2.3, 1.207, 2.511], [5.567, 9.479, 2.667], [5.275, 0.655, 3.739]], "Hf": [[5.433, 6.294, 4.642], [8.877, 3.511, 7.785], [4.755, 3.286, 2.34], [9.536, 3.409, 0.259]], "La": [[0.495, 4.732, 2.289], [9.089, 4.072, 4.391], [7.49, 6.328, 2.035], [5.225, 0.225, 0.251], [10.833, 8.039, 2.414], [2.196, 3.371, 4.986], [1.948, 10.28, 5.5], [10.66, 0.933, 3.08], [10.049, 9.119, 7.824], [5.763, 9.591, 7.997], [8.027, 0.695, 5.693], [3.563, 6.175, 7.744], [3.202, 5.217, 0.007], [7.968, 8.634, 5.019], [0.013, 1.33, 7.144], [6.3, 3.734, 10.275], [0.558, 11.352, 10.952], [3.387, 2.304, 8.968], [8.94, 6.327, 10.063]], "N": [[2.622, 0.339, 0.914], [9.567, 10.477, 9.866], [7.691, 3.206, 6.136]], "O": [[5.774, 7.845, 3.34], [5.993, 7.657, 6.236], [1.685, 1.303, 5.687], [4.638, 3.021, 0.372], [9.361, 10.739, 1.38], [5.996, 1.617, 2.439], [11.395, 4.434, 4.793], [5.759, 2.311, 8.355], [8.14, 7.552, 8.126], [9.977, 1.88, 5.028], [2.482, 8.717, 3.624], [7.517, 4.94, 8.539], [5.622, 1.295, 5.364], [1.571, 9.409, 9.672], [4.302, 4.646, 9.32], [1.637, 0.554, 8.86], [5.583, 5.144, 6.416], [5.314, 6.204, 0.372], [7.947, 4.657, 0.396], [10.873, 3.445, 8.177], [7.537, 7.602, 11.407], [1.443, 11.187, 3.244], [8.639, 3.116, 9.802], [3.682, 1.889, 3.468], [3.406, 9.952, 7.319], [9.487, 5.261, 6.696], [1.53, 7.692, 6.1], [6.669, 10.542, 3.848], [0.947, 9.333, 0.876], [9.025, 1.377, 7.845], [11.349, 10.533, 6.627], [3.467, 6.126, 4.93], [3.581, 3.254, 6.824], [10.754, 4.754, 10.978], [10.135, 8.068, 11.414], [4.799, 7.801, 9.244], [10.069, 7.772, 5.724], [5.804, 4.757, 3.274], [9.843, 3.078, 2.206], [9.801, 5.941, 2.474], [3.023, 4.363, 2.303], [4.175, 11.214, 9.583], [6.637, 9.72, 10.219], [7.608, 6.152, 4.749], [4.39, 9.087, 1.057], [4.319, 10.703, 3.088], [10.253, 1.573, 11.095], [6.805, 10.022, 1.418], [0.757, 6.594, 3.864], [1.196, 6.631, 0.873], [10.991, 6.911, 9.097], [8.532, 8.503, 2.706], [1.089, 2.441, 2.785], [7.89, 10.1, 6.884], [1.802, 3.633, 10.056], [1.313, 5.227, 7.224], [9.192, 10.771, 4.049], [7.066, 1.255, 10.803], [2.04, 6.406, 9.714]], "Zr": [[2.601, 9.905, 1.904], [5.537, 8.064, 11.051], [8.736, 0.952, 9.823], [5.662, 3.011, 6.538], [0.582, 4.861, 9.117], [11.391, 6.229, 5.891], [7.479, 6.108, 6.894], [8.534, 9.514, 11.344], [0.766, 7.778, 10.664]]}}, "structure_relaxed_by_dft": {"cubic_cell_side_angstrom": 11.41, "positions_angstrom": {"Al": [[8.14, 10.32, 2.649], [2.722, 10.49, 8.828], [2.213, 7.277, 4.524], [2.295, 1.215, 2.515], [5.553, 9.48, 2.668], [5.257, 0.655, 3.745]], "Hf": [[5.424, 6.288, 4.633], [8.873, 3.507, 7.779], [4.753, 3.275, 2.331], [9.516, 3.394, 0.25]], "La": [[0.49, 4.739, 2.262], [9.095, 4.088, 4.38], [7.476, 6.323, 2.03], [5.221, 0.226, 0.235], [10.828, 8.04, 2.437], [2.194, 3.394, 4.974], [1.984, 10.29, 5.504], [10.65, 0.942, 3.073], [10.077, 9.097, 7.818], [5.786, 9.555, 7.99], [8.017, 0.694, 5.676], [3.56, 6.159, 7.738], [3.208, 5.202, 0.005], [7.954, 8.619, 5.007], [0.0, 1.326, 7.123], [6.3, 3.739, 10.268], [0.566, 11.351, 10.943], [3.381, 2.288, 8.952], [8.929, 6.331, 10.052]], "N": [[2.624, 0.341, 0.924], [9.572, 10.454, 9.85], [7.672, 3.246, 6.131]], "O": [[5.757, 7.846, 3.343], [5.987, 7.653, 6.23], [1.685, 1.315, 5.675], [4.622, 3.008, 0.361], [9.358, 10.747, 1.378], [5.989, 1.61, 2.443], [11.392, 4.431, 4.798], [5.763, 2.299, 8.344], [8.132, 7.544, 8.11], [9.968, 1.888, 5.031], [2.442, 8.717, 3.62], [7.524, 4.941, 8.541], [5.617, 1.287, 5.367], [1.558, 9.399, 9.655], [4.313, 4.641, 9.313], [1.636, 0.544, 8.838], [5.574, 5.151, 6.408], [5.309, 6.2, 0.378], [7.944, 4.665, 0.382], [10.868, 3.435, 8.19], [7.528, 7.603, 11.399], [1.428, 11.184, 3.236], [8.634, 3.103, 9.791], [3.684, 1.885, 3.469], [3.428, 9.947, 7.31], [9.494, 5.254, 6.699], [1.532, 7.681, 6.106], [6.663, 10.541, 3.842], [0.948, 9.323, 0.868], [9.006, 1.379, 7.821], [11.367, 10.518, 6.614], [3.455, 6.111, 4.913], [3.581, 3.281, 6.817], [10.759, 4.738, 10.991], [10.131, 8.051, 11.405], [4.806, 7.78, 9.236], [10.051, 7.759, 5.705], [5.796, 4.747, 3.275], [9.814, 3.065, 2.2], [9.782, 5.941, 2.488], [3.022, 4.347, 2.317], [4.161, 11.204, 9.582], [6.626, 9.713, 10.217], [7.596, 6.144, 4.739], [4.389, 9.104, 1.064], [4.297, 10.683, 3.134], [10.255, 1.563, 11.082], [6.796, 10.023, 1.42], [0.744, 6.593, 3.872], [1.195, 6.626, 0.889], [10.988, 6.894, 9.078], [8.521, 8.508, 2.68], [1.082, 2.446, 2.768], [7.884, 10.094, 6.866], [1.817, 3.629, 10.044], [1.314, 5.209, 7.226], [9.189, 10.759, 4.044], [7.089, 1.263, 10.834], [2.036, 6.405, 9.722]], "Zr": [[2.597, 9.901, 1.906], [5.528, 8.062, 11.047], [8.731, 0.941, 9.809], [5.649, 3.008, 6.529], [0.581, 4.857, 9.121], [11.382, 6.219, 5.902], [7.473, 6.093, 6.882], [8.536, 9.507, 11.35], [0.76, 7.775, 10.67]]}}, "run_times": ["melt and quench on the learned potential PET-MAD-S 1.6 (with VASP's single points, to correct its pressure), 6 runs (100 atoms): 9,451 to 19,685 s each on 4 vCPUs (AMD EPYC).", "r²SCAN+rVV10 relaxation in VASP, 6 runs (100 atoms): 390 to 3,432 s each on 16 vCPUs (AMD EPYC, Intel Xeon).", "r²SCAN response to a field in VASP, 4 runs (100 atoms): 1,860 to 4,027 s each on 16 vCPUs (AMD EPYC, Intel Xeon).", "r²SCAN+rVV10 force constants in VASP, 4 runs (100 atoms): 1,189 to 1,345 s each on 16 vCPUs (AMD EPYC, Intel Xeon).", "r²SCAN+rVV10 elastic constants in VASP, 6 runs (100 atoms): 1,426 to 3,637 s each on 16 vCPUs (AMD EPYC, Intel Xeon).", "HSE06 levels in VASP, 4 runs (100 atoms): 374 to 564 s each on 16 vCPUs (AMD EPYC, Intel Xeon).", "r²SCAN optical spectrum in VASP, 4 runs (100 atoms): 918 to 1,509 s each on 16 vCPUs (AMD EPYC, Intel Xeon)."]}